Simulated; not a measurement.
{"series": "Core levels after adsorption of the methylchlorosilanes on Ru(0001), with a quarter layer of O in hcp hollows (2×2)", "what_changes": "the number of Cl", "about": "These values are gathered from the members' own records, and the series may have further members that aren't given here. A pair of members is compared in the methods that have both. The methods disagree on it if two put it in opposite orders, each by more than any stated margin, and it's otherwise too close to tell if one is within that margin. Signs are counted likewise. A percentage is null where the mean size is within the margin. Agreement between methods doesn't show that they're right.", "quantities": [{"quantity": "Si 2p3/2 binding energy from the Fermi level, in eV", "methods_and_checks": ["Plane-wave PAW DFT in VASP 6.6.1, as the difference of total energies with and without a core hole, corrected on a surface for the hole's periodic images. Each functional takes the same structure, which r²SCAN+rVV10 in our DFT code relaxed, mostly from a learned potential's proposal. Each element's binding energies are tied to one measured line, so the functionals' agreement on their size shows little, and it's their changes between members that test them. The runs have a frozen core, and on our test molecules r²SCAN's 2p shifts of Al, Si, P and S were on average 6 to 7% larger than all-electron PySCF's, by up to 0.6 eV, and some metals' were off by as large a share or more. A small shift whose initial- and final-state parts nearly cancel can be off by a larger one. A member with unlike atoms of an element gives the sort that its note names. Unless the quantity names an element, that atom can be of another element from one member to the next, as the one that binds comes first. Outside metals each face has its own zero, its vacuum level, so a change of binding energy between faces includes that of their potentials, and spectra wouldn't show it as it stands. Members can differ in their site and coverage, and their own records have the known errors."], "members": [{"member": "SiMe4", "note": "2p3/2 of Si in SiMe4, bonded to 4 C; its own record has a doubt; its sort is unchecked against measurements. With a hole in every cell the work function is under 2 eV, so the species probably draws too many electrons.", "r²SCAN": 99.98, "RPBE": 100.05, "PBEsol": 99.94}, {"member": "SiMe3Cl", "note": "2p3/2 of Si in SiMe3Cl, bonded to 3 C and Cl; its sort is unchecked against measurements", "r²SCAN": 101.22, "RPBE": 101.16, "PBEsol": 101.08}, {"member": "SiMe2Cl2", "note": "2p3/2 of Si in SiMe2Cl2, bonded to 2 C and 2 Cl; its sort is unchecked against measurements", "r²SCAN": 101.98, "RPBE": 101.87, "PBEsol": 101.78}, {"member": "SiMeCl3", "note": "2p3/2 of Si in SiMeCl3, bonded to C and 3 Cl; its sort is unchecked against measurements", "r²SCAN": 102.83, "RPBE": 102.64, "PBEsol": 102.56}, {"member": "SiCl4", "note": "2p3/2 of Si in SiCl4, bonded to 4 Cl; its sort is unchecked against measurements", "r²SCAN": 103.43, "RPBE": 103.14, "PBEsol": 103.09}], "agreement": {"margin": 0.1, "all methods": {"on_each_member's_sign": {"agree": 5, "disagree": 0}, "on_each_pair's_order": {"agree": 10, "disagree": 0}}, "RPBE against r²SCAN": {"on_each_member's_sign": {"agree": 5, "disagree": 0}, "on_each_pair's_order": {"agree": 10, "disagree": 0}, "mean_difference": -0.116, "mean_absolute_difference_as_percent_of_the_mean_size": 0.1, "mean_absolute_difference_in_changes_between_members_as_percent_of_their_mean_size": 10.0}, "PBEsol against r²SCAN": {"on_each_member's_sign": {"agree": 5, "disagree": 0}, "on_each_pair's_order": {"agree": 10, "disagree": 0}, "mean_difference": -0.198, "mean_absolute_difference_as_percent_of_the_mean_size": 0.2, "mean_absolute_difference_in_changes_between_members_as_percent_of_their_mean_size": 8.6}}}, {"quantity": "shift of the named atom's line from the free molecule's, in eV", "methods_and_checks": ["Plane-wave PAW DFT in VASP 6.6.1, as the difference of total energies with and without a core hole, corrected on a surface for the hole's periodic images. Each functional takes the same structure, which r²SCAN+rVV10 in our DFT code relaxed, mostly from a learned potential's proposal. Each element's binding energies are tied to one measured line, so the functionals' agreement on their size shows little, and it's their changes between members that test them. The runs have a frozen core, and on our test molecules r²SCAN's 2p shifts of Al, Si, P and S were on average 6 to 7% larger than all-electron PySCF's, by up to 0.6 eV, and some metals' were off by as large a share or more. A small shift whose initial- and final-state parts nearly cancel can be off by a larger one. A member with unlike atoms of an element gives the sort that its note names. Unless the quantity names an element, that atom can be of another element from one member to the next, as the one that binds comes first. Outside metals each face has its own zero, its vacuum level, so a change of binding energy between faces includes that of their potentials, and spectra wouldn't show it as it stands. Members can differ in their site and coverage, and their own records have the known errors."], "members": [{"member": "SiMe4", "note": "2p3/2 of Si in SiMe4, bonded to 4 C; counted from free SiMe4's Si bonded to 4 C; its own record has a doubt; its sort is unchecked against measurements. With a hole in every cell the work function is under 2 eV, so the species probably draws too many electrons.", "r²SCAN": -0.51, "RPBE": -0.57, "PBEsol": -0.49}, {"member": "SiMe3Cl", "note": "2p3/2 of Si in SiMe3Cl, bonded to 3 C and Cl; counted from free SiMe3Cl's Si bonded to 3 C and Cl; its sort is unchecked against measurements", "r²SCAN": -0.49, "RPBE": -0.62, "PBEsol": -0.51}, {"member": "SiMe2Cl2", "note": "2p3/2 of Si in SiMe2Cl2, bonded to 2 C and 2 Cl; counted from free SiMe2Cl2's Si bonded to 2 C and 2 Cl; its sort is unchecked against measurements", "r²SCAN": -0.88, "RPBE": -1.0, "PBEsol": -0.9}, {"member": "SiMeCl3", "note": "2p3/2 of Si in SiMeCl3, bonded to C and 3 Cl; counted from free SiMeCl3's Si bonded to C and 3 Cl; its sort is unchecked against measurements", "r²SCAN": -1.12, "RPBE": -1.27, "PBEsol": -1.15}, {"member": "SiCl4", "note": "2p3/2 of Si in SiCl4, bonded to 4 Cl; counted from free SiCl4's Si bonded to 4 Cl; its sort is unchecked against measurements", "r²SCAN": -1.56, "RPBE": -1.75, "PBEsol": -1.59}], "agreement": {"margin": 0.1, "all methods": {"on_each_member's_sign": {"agree": 5, "disagree": 0}, "on_each_pair's_order": {"agree": 9, "disagree": 0, "too_close_to_tell": 1}}, "RPBE against r²SCAN": {"on_each_member's_sign": {"agree": 5, "disagree": 0}, "on_each_pair's_order": {"agree": 9, "disagree": 0, "too_close_to_tell": 1}, "mean_difference": -0.13, "mean_absolute_difference_as_percent_of_the_mean_size": 14.3, "mean_absolute_difference_in_changes_between_members_as_percent_of_their_mean_size": 10.5}, "PBEsol against r²SCAN": {"on_each_member's_sign": {"agree": 5, "disagree": 0}, "on_each_pair's_order": {"agree": 9, "disagree": 0, "too_close_to_tell": 1}, "mean_difference": -0.016, "mean_absolute_difference_as_percent_of_the_mean_size": 2.6, "mean_absolute_difference_in_changes_between_members_as_percent_of_their_mean_size": 4.0}}}, {"quantity": "C 1s binding energy from the Fermi level, in eV", "methods_and_checks": ["Plane-wave PAW DFT in VASP 6.6.1, as the difference of total energies with and without a core hole, corrected on a surface for the hole's periodic images. Each functional takes the same structure, which r²SCAN+rVV10 in our DFT code relaxed, mostly from a learned potential's proposal. Each element's binding energies are tied to one measured line, so the functionals' agreement on their size shows little, and it's their changes between members that test them. The runs have a frozen core, and on our test molecules r²SCAN's 2p shifts of Al, Si, P and S were on average 6 to 7% larger than all-electron PySCF's, by up to 0.6 eV, and some metals' were off by as large a share or more. A small shift whose initial- and final-state parts nearly cancel can be off by a larger one. A member with unlike atoms of an element gives the sort that its note names. Unless the quantity names an element, that atom can be of another element from one member to the next, as the one that binds comes first. Outside metals each face has its own zero, its vacuum level, so a change of binding energy between faces includes that of their potentials, and spectra wouldn't show it as it stands. Members can differ in their site and coverage, and their own records have the known errors."], "members": [{"member": "SiMe4", "note": "1s of C in SiMe4, bonded to 3 H and Si; the mean of 3 at 283.82 and 1 at 283.46 in r²SCAN; its own record has a doubt; its sort is unchecked against measurements. With a hole in every cell the work function is under 2 eV, so the species probably draws too many electrons.", "r²SCAN": 283.73, "RPBE": 283.84, "PBEsol": 283.71}, {"member": "SiMe3Cl", "note": "1s of C in SiMe3Cl, bonded to 3 H and Si; its own record has a doubt; its sort is unchecked against measurements. With a hole in every cell the work function is under 2 eV, so the species probably draws too many electrons.", "r²SCAN": 284.39, "RPBE": 284.49, "PBEsol": 284.34}, {"member": "SiMe2Cl2", "note": "1s of C in SiMe2Cl2, bonded to 3 H and Si; its sort is unchecked against measurements", "r²SCAN": 284.4, "RPBE": 284.49, "PBEsol": 284.35}, {"member": "SiMeCl3", "note": "1s of C in SiMeCl3, bonded to 3 H and Si; its sort is unchecked against measurements", "r²SCAN": 284.75, "RPBE": 284.81, "PBEsol": 284.68}], "agreement": {"margin": 0.1, "all methods": {"on_each_member's_sign": {"agree": 4, "disagree": 0}, "on_each_pair's_order": {"agree": 5, "disagree": 0, "too_close_to_tell": 1}}, "RPBE against r²SCAN": {"on_each_member's_sign": {"agree": 4, "disagree": 0}, "on_each_pair's_order": {"agree": 5, "disagree": 0, "too_close_to_tell": 1}, "mean_difference": 0.09, "mean_absolute_difference_as_percent_of_the_mean_size": 0.0, "mean_absolute_difference_in_changes_between_members_as_percent_of_their_mean_size": 5.2}, "PBEsol against r²SCAN": {"on_each_member's_sign": {"agree": 4, "disagree": 0}, "on_each_pair's_order": {"agree": 5, "disagree": 0, "too_close_to_tell": 1}, "mean_difference": -0.0475, "mean_absolute_difference_as_percent_of_the_mean_size": 0.0, "mean_absolute_difference_in_changes_between_members_as_percent_of_their_mean_size": 4.9}}}, {"quantity": "shift from the substrate's own line, of a surface atom that the species has changed, in eV", "methods_and_checks": ["Plane-wave PAW DFT in VASP 6.6.1, as the difference of total energies with and without a core hole, corrected on a surface for the hole's periodic images. Each functional takes the same structure, which r²SCAN+rVV10 in our DFT code relaxed, mostly from a learned potential's proposal. Each element's binding energies are tied to one measured line, so the functionals' agreement on their size shows little, and it's their changes between members that test them. The runs have a frozen core, and on our test molecules r²SCAN's 2p shifts of Al, Si, P and S were on average 6 to 7% larger than all-electron PySCF's, by up to 0.6 eV, and some metals' were off by as large a share or more. A small shift whose initial- and final-state parts nearly cancel can be off by a larger one. A member with unlike atoms of an element gives the sort that its note names. Unless the quantity names an element, that atom can be of another element from one member to the next, as the one that binds comes first. Outside metals each face has its own zero, its vacuum level, so a change of binding energy between faces includes that of their potentials, and spectra wouldn't show it as it stands. Members can differ in their site and coverage, and their own records have the known errors."], "members": [{"member": "SiMe4", "note": "3d5/2 of surface Ru bonded to H and 9 Ru; its sort is unchecked against measurements", "r²SCAN": -0.42, "RPBE": -0.39, "PBEsol": -0.35}, {"member": "SiMe3Cl", "note": "3d5/2 of surface Ru bonded to 9 Ru, and to Cl of the species; its sort is unchecked against measurements", "r²SCAN": -0.39, "RPBE": -0.37, "PBEsol": -0.33}, {"member": "SiMe2Cl2", "note": "3d5/2 of surface Ru bonded to 9 Ru, and to Cl of the species; its sort is unchecked against measurements", "r²SCAN": -0.4, "RPBE": -0.37, "PBEsol": -0.34}, {"member": "SiMeCl3", "note": "3d5/2 of surface Ru bonded to 9 Ru, and to Cl of the species; its sort is unchecked against measurements", "r²SCAN": -0.42, "RPBE": -0.39, "PBEsol": -0.35}, {"member": "SiCl4", "note": "3d5/2 of surface Ru bonded to 9 Ru, and to Cl of the species; its sort is unchecked against measurements", "r²SCAN": -0.43, "RPBE": -0.4, "PBEsol": -0.36}], "agreement": {"margin": 0.1, "all methods": {"on_each_member's_sign": {"agree": 5, "disagree": 0}, "on_each_pair's_order": {"agree": 0, "disagree": 0, "too_close_to_tell": 10}}, "RPBE against r²SCAN": {"on_each_member's_sign": {"agree": 5, "disagree": 0}, "on_each_pair's_order": {"agree": 0, "disagree": 0, "too_close_to_tell": 10}, "mean_difference": 0.028, "mean_absolute_difference_as_percent_of_the_mean_size": 6.8, "mean_absolute_difference_in_changes_between_members_as_percent_of_their_mean_size": null}, "PBEsol against r²SCAN": {"on_each_member's_sign": {"agree": 5, "disagree": 0}, "on_each_pair's_order": {"agree": 0, "disagree": 0, "too_close_to_tell": 10}, "mean_difference": 0.066, "mean_absolute_difference_as_percent_of_the_mean_size": 16.0, "mean_absolute_difference_in_changes_between_members_as_percent_of_their_mean_size": null}}}, {"quantity": "Cl 2p3/2 binding energy from the Fermi level, in eV", "methods_and_checks": ["Plane-wave PAW DFT in VASP 6.6.1, as the difference of total energies with and without a core hole, corrected on a surface for the hole's periodic images. Each functional takes the same structure, which r²SCAN+rVV10 in our DFT code relaxed, mostly from a learned potential's proposal. Each element's binding energies are tied to one measured line, so the functionals' agreement on their size shows little, and it's their changes between members that test them. The runs have a frozen core, and on our test molecules r²SCAN's 2p shifts of Al, Si, P and S were on average 6 to 7% larger than all-electron PySCF's, by up to 0.6 eV, and some metals' were off by as large a share or more. A small shift whose initial- and final-state parts nearly cancel can be off by a larger one. A member with unlike atoms of an element gives the sort that its note names. Unless the quantity names an element, that atom can be of another element from one member to the next, as the one that binds comes first. Outside metals each face has its own zero, its vacuum level, so a change of binding energy between faces includes that of their potentials, and spectra wouldn't show it as it stands. Members can differ in their site and coverage, and their own records have the known errors."], "members": [{"member": "SiMe3Cl", "note": "2p3/2 of Cl in SiMe3Cl, bonded to Si, and to Ru of the surface; its sort is unchecked against measurements", "r²SCAN": 199.59, "RPBE": 199.59, "PBEsol": 199.53}, {"member": "SiMe2Cl2", "note": "2p3/2 of Cl in SiMe2Cl2, bonded to Si, and to Ru of the surface; its sort is unchecked against measurements", "r²SCAN": 199.7, "RPBE": 199.69, "PBEsol": 199.62}, {"member": "SiMeCl3", "note": "2p3/2 of Cl in SiMeCl3, bonded to Si, and to Ru of the surface; its sort is unchecked against measurements", "r²SCAN": 200.03, "RPBE": 199.99, "PBEsol": 199.92}, {"member": "SiCl4", "note": "2p3/2 of Cl in SiCl4, bonded to Si, and to Ru of the surface; its sort is unchecked against measurements", "r²SCAN": 200.28, "RPBE": 200.19, "PBEsol": 200.14}], "agreement": {"margin": 0.1, "all methods": {"on_each_member's_sign": {"agree": 4, "disagree": 0}, "on_each_pair's_order": {"agree": 5, "disagree": 0, "too_close_to_tell": 1}}, "RPBE against r²SCAN": {"on_each_member's_sign": {"agree": 4, "disagree": 0}, "on_each_pair's_order": {"agree": 5, "disagree": 0, "too_close_to_tell": 1}, "mean_difference": -0.035, "mean_absolute_difference_as_percent_of_the_mean_size": 0.0, "mean_absolute_difference_in_changes_between_members_as_percent_of_their_mean_size": 12.5}, "PBEsol against r²SCAN": {"on_each_member's_sign": {"agree": 4, "disagree": 0}, "on_each_pair's_order": {"agree": 5, "disagree": 0, "too_close_to_tell": 1}, "mean_difference": -0.0975, "mean_absolute_difference_as_percent_of_the_mean_size": 0.0, "mean_absolute_difference_in_changes_between_members_as_percent_of_their_mean_size": 11.3}}}]}